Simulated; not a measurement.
{"title": "Solution and diffusion of O in amorphous Hf₄₁Si₁₁N₄₈", "host": "amorphous Hf₄₁Si₁₁N₄₈", "guest": "O", "method": "Plane-wave PAW DFT in VASP 6.6.1, as means over periodic cells of 100 to 120 atoms that learned potentials quenched. The learned potential PET-MAD-S 1.6 mapped the guest's sites and hops. r²SCAN chose among them, and relaxed the lowest site and the highest saddle. PBEsol and RPBE are single points on those structures, scaled to their own volumes of the host, and may themselves prefer others. The searches, relaxations and vibrations used 400 eV, the k-point (¼, ¼, ¼), Gaussian smearing of 0.15 eV and, for most elements, cheaper PAW files. The final single points used 500 eV, a shifted 2×2×2 mesh and smearing of 0.1 eV, extrapolated to none, with the files N_GW_new, O_GW_new, Si, Hf_sv_GW. Atoms were moved without spin. r²SCAN's final run was repeated from starting moments for the glass alone, and for another structure if that or a rough test of its own gained over 0.01 eV. The lower counts, and the other methods have no spin. r²SCAN favours moments, so a few μB in a cell needn't mean that the real glass is magnetic. The potential's own forces on the glass alone were subtracted from it, and we added weak springs against the glass's rearrangements, which it puts too low. Sites and tops were ranked by DFT's single points, less the potential's estimate of their further relaxation, and it also chose the steps of DFT's relaxations. The highest saddle was converged on DFT's forces, has a negative curvature along its mode, and was relaxed to both sides. The energies of the other sites and tops are r²SCAN's single points at structures that the potential relaxed, and so are too high, and can lie over the converged saddle. The chain's neighbours and jumps are all the potential's, and its sample of places is spread evenly over the potential's ranking.", "lab_check": "This sort of case hasn't been checked against measurements. For H in metallic glasses, the same calculation mostly gave barriers that were too high, by 30 to 80%, and too low a D.", "known_errors": "Six cells with H, O or F were repeated in r²SCAN in four ways: on a 3×3×3 mesh, at 600 eV with more exact PAW files, relaxed on the final settings, and in a second program (our DFT code). The activation energy of diffusion moved by at most 0.08 eV or 6%, and the solution energy by at most 0.03 eV or 14% for H, and 0.11 eV or 3% for O and F. The search can err by more. A harder map, from another seed, changed neither energy in three cells with H. In six with O or F it left the solution energy alone, and changed the activation energy by −7 to +3%, or once by −13% through a fall of the glass's own. In three with Cl it moved the solution energy by −0.9 to +0.2 eV (up to 70%), and the activation energy by −8 to +39%. Relaxing four more sites in DFT gave a lower total energy in 2 of 12 cells with O or F, by 8 and 24% of the activation energy, perhaps through falls of the glass's own. No other guest had these tests. They came before a further search, with the guest in each host atom's place, which a cell names if it had it. Between the cells of one glass, the activation energy of diffusion has a standard deviation of about 15%. The solution energy's is 0.06 eV for H in alloys and 0.2 eV in nitrides and carbides (of a typical 0.4 eV), 0.2 to 0.3 eV for N, O and F (about 10%), 0.3 to 0.4 eV for B, C and Cl (35 to 50%), and 0.2, 0.45 and 0.7 eV for He, S and Ar (about 20%). Br's is 0.7 eV, as large as its typical value. A smaller difference between two hosts may be chance.", "the_host": {"cells": "3 periodic cells with no surface, chosen from four or five for a low energy and no strong Bragg peak, though so small a cell can be partly ordered or demixed. Learned potentials quenched them from the melt (NEP89, under 1 GPa, at about 600 K/ps; PET-MAD-S 1.6 at about 300 K/ps), with springs to keep hot anions from pairing. The learned PET-MAD-S 1.6 annealed each briefly and kept whichever of 430 or more local disturbances, swaps of unlike atoms among them, lowered it, and r²SCAN relaxed it to about zero stress, in our DFT code, which also gave its density and modulus. Such a glass can still settle further, and a deposited film can be more porous, less pure or crystalline.", "atoms_in_a_cell": {"Hf": 46, "N": 54, "Si": 12}, "density_g_cm3": 9.89, "rough_bulk_modulus_GPa": 170.0, "N_within_2.2_Å_of_a_Si_by_cell": [1.2, 0.8, 1.2], "caveat": "So fast a quench may leave Si with fewer N than a real film has."}, "definitions": "The guest is one added, neutral atom in a cell of fixed size. No atom is taken out, so a slow reaction with the film could end lower. Its solution energy is that of the lowest site found, over the glass and one atom's share of triplet O₂ gas, in the same method. The activation energy of permeation is that of the highest saddle on the lowest chain of hops found that repeats without end, in whichever direction is easiest, from the same zero, and can be negative. That of diffusion is the difference of the two. Both are for a dilute guest that has found the lowest site, with no pores, surfaces or other guests, and none of the three includes vibrations. A chain restores the glass once in each period, so any easier way that leaves it changed, as by trading places with its atoms, is missed. Sites at which the potential shows that the glass has had a fall of its own aren't used. Where DFT still finds that the glass's moves at the site or the saddle lower it without the guest, that energy counts from the lower glass. The guest's own damage can hide such a fall, and none is taken out of the total energies of the chain and the other places. Vibrations are the guest's own, harmonic, with the host held, and at the saddle the two highest count. All three can be real there, since the unstable mode also moves the host. A zero-point term is to be added to its energy. D can be off by several orders of magnitude, and by most when cold. It's the chain's mean squared jump times the quantum harmonic rate from the lowest site over the highest saddle, with no tunnelling, no other sites filled and no other saddles. Its mean over the cells is geometric. A partial volume comes from the rise in pressure and the host's rough bulk modulus, and so does the estimated change at a relaxed volume, which isn't included in any value. Neighbours are at most 15% farther than the nearest atom, or 28% once each distance is divided by the sum of the two covalent radii. atoms_near gives the x, y and z from the guest, in Å, of the atoms within 3.4 Å. Charges are Bader's.", "means_over_the_cells": {"solution_energy_eV": {"r²SCAN": -5.47, "PBEsol": -5.0, "RPBE": -4.53}, "activation_energy_of_permeation_eV": {"r²SCAN": -2.61, "PBEsol": -2.46, "RPBE": -2.06}, "activation_energy_of_diffusion_eV": {"r²SCAN": 2.87, "PBEsol": 2.54, "RPBE": 2.47}, "zero-point_terms_eV": {"r²SCAN": {"solution_energy": 0.03, "activation_energy_of_permeation": 0.01, "activation_energy_of_diffusion": -0.02}}, "log10_of_D_in_m²_per_s": {"25 °C": {"r²SCAN": -54.9, "PBEsol": -49.3, "RPBE": -48.2, "spread": 6.7}, "100 °C": {"r²SCAN": -45.1, "PBEsol": -40.7, "RPBE": -39.8, "spread": 5.3}, "400 °C": {"r²SCAN": -27.9, "PBEsol": -25.5, "RPBE": -24.9, "spread": 3.0}}, "log10_of_the_ideal_gas's_pressure_in_bar_that_half_fills_the_lowest_site": {"25 °C": {"r²SCAN": -175.2, "PBEsol": -159.2, "RPBE": -143.2, "spread": 32.0}, "100 °C": {"r²SCAN": -138.1, "PBEsol": -125.3, "RPBE": -112.5, "spread": 25.6}, "400 °C": {"r²SCAN": -72.5, "PBEsol": -65.4, "RPBE": -58.3, "spread": 14.2}}}, "methods_agree_on_the_sign_of": {"solution_energy": true, "activation_energy_of_permeation": true}, "methods'_spread_as_a_%_of_the_activation_energy_of_diffusion": 14, "by_cell": {"cell 1": {"search": "On the potential, 220 starts, 100 shakes of the lower sites and 297 rough paths gave sites at 146 places over 1 Å apart, and 30 saddles. No saddles were found to join 6 of the paths that were refined, which count by their highest points. In its further search for the lowest site, 1292 starts had the guest in a host atom's place, and that atom in a hole beside it.", "solution_energy_eV": {"r²SCAN": -4.67, "PBEsol": -4.17, "RPBE": -3.77}, "activation_energy_of_permeation_eV": {"r²SCAN": -2.5, "PBEsol": -2.39, "RPBE": -1.94}, "activation_energy_of_diffusion_eV": {"r²SCAN": 2.17, "PBEsol": 1.77, "RPBE": 1.82}, "r²SCAN": {"lowest_site": {"neighbours_Å": "Hf 2.13, Hf 2.18, Hf 2.21, Hf 2.34, Hf 2.35", "charge_e": -1.35, "cell's_moment_μB": {"with_the_guest": 0.0, "glass_alone": 0.0}, "wavenumbers_per_cm": "419, 499, 512", "partial_volume_Å³": 6.4, "estimated_change_at_a_relaxed_volume_eV": 0.0, "host's_largest_move_Å": "N 0.94", "without_the_guest": "the glass relaxes back", "atoms_near": "Hf -1.82 -1.03 -0.43; Hf 0.21 -1.13 1.85; Hf -0.37 1.19 -1.82; Hf 1.27 -1.42 -1.36; Hf 0.33 1.94 1.28; N 0.27 -2.51 0.23; N -1.61 1.04 1.73; N 1.72 0.47 2.00; N 1.83 0.59 -1.87; N -0.48 -0.93 -2.53; N -2.40 0.78 -1.26; Si 2.33 1.76 -0.62"}, "highest_saddle": {"neighbours_Å": "Si 1.61, Hf 2.38, Hf 2.43, Hf 2.52", "charge_e": -1.57, "cell's_moment_μB": {"with_the_guest": 0.0, "glass_alone": 0.0}, "wavenumbers_per_cm": "172, 259, 734", "partial_volume_Å³": 3.5, "estimated_change_at_a_relaxed_volume_eV": 0.01, "host's_largest_move_Å": "Si 0.49", "without_the_guest": "the glass relaxes back", "atoms_near": "Si 0.79 -1.04 0.95; Hf -0.94 1.91 1.07; Hf -1.22 0.52 -2.04; Hf 1.16 -1.56 -1.61; N -2.27 1.23 -0.40; N 2.25 -0.45 1.60; N -0.82 -1.51 -2.26; N 0.02 -2.24 1.82; N -1.90 0.57 2.30; Si 0.69 2.26 -1.98; N 1.06 2.64 1.48; N 2.93 -0.54 -1.32"}, "total_energies_over_the_lowest_site's_on_the_searches'_settings_eV": {"an_even_sample_of_the_places": [["3 Hf", 0.55], ["3 Hf, 1 Si", 0.5], ["5 Hf", 0.71], ["2 Hf, 1 Si", 1.12], ["3 Hf", 1.93], ["5 Hf, 1 N", 3.16], ["3 Hf, 1 N", 4.37], ["2 Hf, 1 N", 4.5], ["2 Hf, 1 N", 4.88], ["4 Hf, 1 N", 5.28]], "one_period_of_the_chain": [{"from": "3 Hf, 1 Si", "site_eV": 0.59, "jump_Å": 2.0, "through": "3 Hf, 1 Si", "converged_saddle_eV": 2.16}, {"from": "2 Hf, 1 Si", "site_eV": 1.66, "jump_Å": 0.5, "through": "2 Hf, 1 Si", "top_eV": 2.31}, {"from": "2 Hf, 1 Si", "site_eV": 0.62, "jump_Å": 1.8, "through": "2 Hf", "top_eV": 1.86}, {"from": "2 Hf, 1 Si", "site_eV": 0.43, "jump_Å": 1.8, "through": "4 Hf", "top_eV": 1.52}, {"from": "4 Hf", "site_eV": 1.33, "jump_Å": 0.5, "through": "4 Hf", "top_eV": 1.2}, {"from": "4 Hf", "site_eV": 1.01, "jump_Å": 2.4, "through": "2 Hf, 1 Si", "top_eV": 1.68}, {"from": "2 Hf, 1 Si", "site_eV": 1.21, "jump_Å": 1.6, "through": "1 Hf, 1 Si", "top_eV": 2.14}, {"from": "1 Hf, 2 Si", "site_eV": 1.79, "jump_Å": 1.2, "through": "1 Hf, 2 Si", "top_eV": 1.88}, {"from": "3 Hf, 1 Si", "site_eV": 1.24, "jump_Å": 1.3, "through": "2 Hf, 1 Si", "top_eV": 1.41}, {"from": "2 Hf, 1 Si", "site_eV": 1.12, "jump_Å": 1.3, "through": "2 Hf, 1 Si", "top_eV": 1.21}, {"from": "3 Hf", "site_eV": 0.89, "jump_Å": 3.2, "through": "1 Hf, 2 Si", "rough_path's_top_eV": 2.23}]}}}, "cell 2": {"search": "On the potential, 220 starts, 100 shakes of the lower sites and 373 rough paths gave sites at 145 places over 1 Å apart, and 34 saddles. No saddles were found to join 6 of the paths that were refined, which count by their highest points. In its further search for the lowest site, 1255 starts had the guest in a host atom's place, and that atom in a hole beside it.", "solution_energy_eV": {"r²SCAN": -6.16, "PBEsol": -5.51, "RPBE": -5.11}, "activation_energy_of_permeation_eV": {"r²SCAN": -2.7, "PBEsol": -2.63, "RPBE": -2.19}, "activation_energy_of_diffusion_eV": {"r²SCAN": 3.46, "PBEsol": 2.88, "RPBE": 2.93}, "r²SCAN": {"lowest_site": {"neighbours_Å": "Hf 2.04, Hf 2.04, Hf 2.22", "charge_e": -1.32, "cell's_moment_μB": {"with_the_guest": 0.0, "glass_alone": 0.0}, "wavenumbers_per_cm": "242, 403, 630", "partial_volume_Å³": -0.6, "estimated_change_at_a_relaxed_volume_eV": 0.0, "host's_largest_move_Å": "Hf 0.62", "without_the_guest": "the glass relaxes to another state, at +0.20 eV on the searches' settings", "atoms_near": "Hf 1.44 1.16 -0.86; Hf -1.55 -1.02 -0.85; Hf 0.60 0.74 2.00; N -1.73 -1.72 1.14; N 0.70 2.56 0.58; N 2.66 0.25 0.72; N -0.81 -0.25 -2.81; N 1.08 -1.15 2.68; N -1.38 1.43 2.43; N 2.34 -0.37 -2.19; Hf 0.29 -2.84 1.61"}, "highest_saddle": {"neighbours_Å": "Si 1.69, Si 1.73, Hf 2.34", "charge_e": -1.71, "cell's_moment_μB": {"with_the_guest": 0.0, "glass_alone": 0.0}, "wavenumbers_per_cm": "93, 440, 704", "partial_volume_Å³": 6.3, "estimated_change_at_a_relaxed_volume_eV": 0.0, "host's_largest_move_Å": "Si 0.47", "without_the_guest": "the glass relaxes back", "atoms_near": "Si 0.42 1.29 1.01; Si -1.46 -0.90 0.20; Hf 1.85 0.26 -1.41; N -1.44 -1.61 -1.41; N 1.65 -2.04 -1.23; N 0.35 -0.07 -3.15; N 2.11 -1.57 1.83; Hf 0.49 -1.25 3.00; Si 2.13 2.58 -0.04; Hf -1.87 0.10 -2.78; Si -3.33 0.56 0.22; Hf 0.22 -2.10 -2.65"}, "total_energies_over_the_lowest_site's_on_the_searches'_settings_eV": {"an_even_sample_of_the_places": [["4 Hf", 1.01], ["4 Hf", 1.59], ["4 Hf", 2.01], ["2 Hf, 1 Si", 2.76], ["2 Hf, 2 Si", 2.99], ["3 Hf, 1 N", 4.8], ["2 Hf, 1 N", 5.64], ["2 Hf, 1 N", 5.58], ["3 Hf, 1 N", 5.92], ["2 Hf, 1 N", 6.7]], "one_period_of_the_chain": [{"from": "1 Hf, 2 Si", "site_eV": 2.73, "jump_Å": 3.4, "through": "1 Hf, 2 Si", "converged_saddle_eV": 3.34}, {"from": "4 Hf", "site_eV": 1.57, "jump_Å": 2.8, "through": "3 Hf, 1 N", "top_eV": 2.88}, {"from": "4 Hf", "site_eV": 1.01, "jump_Å": 1.5, "through": "2 Hf", "top_eV": 1.61}, {"from": "3 Hf", "site_eV": 1.45, "jump_Å": 0.1, "through": "3 Hf", "top_eV": 1.77}, {"from": "3 Hf", "site_eV": 1.83, "jump_Å": 3.0, "through": "5 Hf, 2 N", "top_eV": 2.94}, {"from": "3 Hf", "site_eV": 1.3, "jump_Å": 0.0, "saddle": "none on the potential"}, {"from": "3 Hf", "site_eV": 1.25, "jump_Å": 0.6, "through": "3 Hf, 1 Si", "top_eV": 1.8}, {"from": "3 Hf, 1 Si", "site_eV": 1.68, "jump_Å": 2.3, "through": "2 Hf, 1 Si", "top_eV": 3.41}, {"from": "3 Hf, 1 Si", "site_eV": 2.86, "jump_Å": 0.3, "through": "3 Hf, 1 Si", "top_eV": 2.8}, {"from": "3 Hf, 1 Si", "site_eV": 2.47, "jump_Å": 2.7, "through": "2 Hf, 1 Si", "top_eV": 3.33}, {"from": "2 Hf, 1 Si", "site_eV": 2.12, "jump_Å": 1.9, "through": "3 Hf, 1 Si", "top_eV": 2.58}, {"from": "3 Hf", "site_eV": 1.39, "jump_Å": 1.1, "through": "3 Hf", "rough_path's_top_eV": 1.47}, {"from": "2 Hf, 1 Si", "site_eV": 1.47, "jump_Å": 0.0, "through": "2 Hf, 1 Si", "top_eV": 1.37}, {"from": "2 Hf, 1 Si", "site_eV": 1.34, "jump_Å": 1.5, "through": "1 Hf, 2 Si", "top_eV": 3.32}]}}}, "cell 3": {"search": "On the potential, 220 starts, 100 shakes of the lower sites and 253 rough paths gave sites at 148 places over 1 Å apart, and 55 saddles. No saddles were found to join 5 of the paths that were refined, which count by their highest points. Of its 197 minima, 3 weren't used, as the glass there had made a move that, on the potential, also lowers it without the guest. In its further search for the lowest site, 1257 starts had the guest in a host atom's place, and that atom in a hole beside it.", "solution_energy_eV": {"r²SCAN": -5.59, "PBEsol": -5.32, "RPBE": -4.7}, "activation_energy_of_permeation_eV": {"r²SCAN": -2.62, "PBEsol": -2.36, "RPBE": -2.04}, "activation_energy_of_diffusion_eV": {"r²SCAN": 2.98, "PBEsol": 2.95, "RPBE": 2.66}, "r²SCAN": {"lowest_site": {"neighbours_Å": "Hf 2.05, Hf 2.05, Hf 2.18", "charge_e": -1.35, "cell's_moment_μB": {"with_the_guest": 0.0, "glass_alone": 0.0}, "wavenumbers_per_cm": "223, 467, 577", "partial_volume_Å³": -2.6, "estimated_change_at_a_relaxed_volume_eV": -0.01, "host's_largest_move_Å": "N 3.12", "without_the_guest": "the glass relaxes to another state, at +0.75 eV on the searches' settings", "atoms_near": "Hf 0.01 -1.86 -0.86; Hf 0.80 0.27 1.87; Hf -0.86 1.39 -1.45; N -0.39 -0.36 -2.74; N 0.54 -2.70 1.00; N -0.70 1.73 2.51; N 1.05 2.50 -1.61; N 1.96 2.02 1.44; N -0.38 -1.05 3.07; N -2.91 1.31 -0.88"}, "highest_saddle": {"neighbours_Å": "Si 1.90, Hf 2.02, Hf 2.15", "charge_e": -1.44, "cell's_moment_μB": {"with_the_guest": 0.0, "glass_alone": 0.0}, "wavenumbers_per_cm": "109i, 302, 532", "partial_volume_Å³": 8.9, "estimated_change_at_a_relaxed_volume_eV": -0.02, "host's_largest_move_Å": "N 0.67", "without_the_guest": "the glass relaxes to another state, at -0.08 eV on the searches' settings", "atoms_near": "Si -0.97 -0.65 1.50; Hf -0.35 -0.88 -1.79; Hf 0.93 1.85 0.58; N 2.21 -1.59 0.01; Si -1.93 1.62 1.09; Hf 1.64 -1.27 2.09; N 1.45 0.90 2.42; N 2.71 1.20 -0.57; Hf -1.32 2.11 -1.76; N -0.79 -2.91 -1.07; Si 3.07 -0.45 -0.90"}, "total_energies_over_the_lowest_site's_on_the_searches'_settings_eV": {"an_even_sample_of_the_places": [["4 Hf", 1.51], ["3 Hf", 1.93], ["3 Hf", 2.4], ["3 Hf", 2.17], ["4 Hf", 2.51], ["3 Hf", 3.43], ["3 Hf, 1 N", 5.06], ["3 Hf, 1 N", 5.43], ["2 Hf, 1 N", 6.01], ["3 Hf, 1 N", 6.23]], "one_period_of_the_chain": [{"from": "3 Hf, 1 Si", "site_eV": 2.83, "jump_Å": 1.8, "through": "2 Hf, 1 Si", "converged_saddle_eV": 2.91}, {"from": "3 Hf, 1 Si", "site_eV": 1.75, "jump_Å": 1.5, "through": "2 Hf, 1 Si", "top_eV": 2.47}, {"from": "3 Hf, 1 Si", "site_eV": 2.34, "jump_Å": 0.6, "through": "4 Hf, 1 Si", "top_eV": 2.5}, {"from": "4 Hf, 1 Si", "site_eV": 2.71, "jump_Å": 1.7, "through": "4 Hf, 1 Si", "top_eV": 2.66}, {"from": "2 Hf, 1 Si", "site_eV": 1.81, "jump_Å": 0.3, "through": "3 Hf, 1 Si", "top_eV": 2.36}, {"from": "3 Hf", "site_eV": 2.31, "jump_Å": 1.9, "through": "2 Hf", "top_eV": 2.24}, {"from": "4 Hf, 1 N", "site_eV": 0.87, "jump_Å": 1.7, "through": "3 Hf", "top_eV": 2.13}, {"from": "2 Hf", "site_eV": 2.11, "jump_Å": 3.2, "through": "3 Hf", "top_eV": 2.37}, {"from": "4 Hf", "site_eV": 1.18, "jump_Å": 2.3, "through": "4 Hf", "top_eV": 2.39}, {"from": "4 Hf", "site_eV": 2.29, "jump_Å": 1.7, "through": "3 Hf, 1 Si", "top_eV": 2.92}, {"from": "3 Hf, 1 Si", "site_eV": 2.86, "jump_Å": 1.3, "through": "2 Hf, 1 Si", "top_eV": 3.08}]}}}}, "doubts": ["Some of these results are doubtful; see the notes after them."], "notes_on_the_results": {"doubts": ["In cell 3, some or all of the glass's moves at the highest saddle lead, without the guest, to a state 0.12 eV lower in r²SCAN. That energy counts from the lower glass, and the values that rest on it are unsure by as much.", "In cell 3, at the lowest site one of the host's N atoms has moved 3.1 Å, to another place. The search can miss lower sites of that sort, and the way to this one wasn't calculated."]}, "run_times": ["r²SCAN relaxation of the glass alone, in VASP, 3 runs (112 atoms): 340 to 559 s each on 16 vCPUs (AMD EPYC).", "a map of the guest's sites and hops on the learned potential PET-MAD-S 1.6, 3 runs (113 atoms): 3,217 to 3,303 s each on 32 vCPUs (AMD EPYC).", "r²SCAN single points, relaxations and vibrations at the guest's sites, in VASP, 5 runs (113 atoms): 676 to 4,475 s each on 32 vCPUs (AMD EPYC, Intel Xeon).", "final r²SCAN single point without spin, in VASP, 11 runs (112 to 113 atoms): 981 to 1,828 s each on 32 vCPUs (AMD EPYC, Intel Xeon).", "final r²SCAN single point with spin, in VASP, 3 runs (112 atoms): 2,326 to 3,991 s each on 32 vCPUs (AMD EPYC, Intel Xeon).", "r²SCAN single points with and without spin, in VASP, 8 runs (112 to 113 atoms): 402 to 692 s each on 16 vCPUs (AMD EPYC, Intel Xeon).", "final PBEsol single point without spin, in VASP, 11 runs (112 to 113 atoms): 420 to 673 s each on 32 vCPUs (AMD EPYC, Intel Xeon).", "final RPBE single point without spin, in VASP, 11 runs (112 to 113 atoms): 507 to 804 s each on 32 vCPUs (AMD EPYC, Intel Xeon).", "r²SCAN relaxation of the glass with its guest taken out, in VASP, 7 runs (112 atoms): 497 to 1,072 s each on 16 vCPUs (AMD EPYC, Intel Xeon).", "r²SCAN single points, saddles and vibrations along the guest's chains of hops, in VASP, 3 runs (113 atoms): 4,317 to 6,233 s each on 32 vCPUs (AMD EPYC, Intel Xeon).", "the guest in the host's atoms' places, on the learned potential PET-MAD-S 1.6, 3 runs (113 atoms): 1,366 to 1,735 s each on 32 vCPUs (AMD EPYC, Intel Xeon).", "r²SCAN single points of the guest's gas or crystal, in VASP (2 atoms): 526 s on 16 vCPUs (AMD EPYC).", "PBEsol single points of the guest's gas or crystal, in VASP (2 atoms): 488 s on 16 vCPUs (AMD EPYC).", "RPBE single points of the guest's gas or crystal, in VASP (2 atoms): 416 s on 16 vCPUs (AMD EPYC)."]}